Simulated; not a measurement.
{"formula": "BaMgCoF6", "space_group": "C2/c", "property": "electric field gradients and quadrupole couplings", "method": {"name": "r²SCAN+U (U = 2.3 eV on Co)", "program": "dft", "known_error": "In our tests on 74 crystals, none a known magnet or with a U, 83 quadrupole couplings lay typically 10% from the measured ones, but small ones can be far off, and in four salts with nearly degenerate d orbitals Fe's Mössbauer splittings were mostly 1.6 to 3 times too large."}, "notes": ["The gradients are for atoms at rest. Vzz is the tensor's principal value of largest size. A coupling is the size of eQVzz/h, for the isotope's tabulated quadrupole moment Q (Stone, IAEA, INDC(NDS)-0833, 2021). A site's number counts its element's sites in the structure's order.", "The gradients are those of the magnetic state, whose order, uneven filling of the orbitals or slight distortion can give a site a gradient or an asymmetry that the structure's symmetry forbids. Where it makes a site's atoms differ, the largest is given. An NQR line leaves out the hyperfine field of that order, which would split it.", "The remaining notes are on the crystal's structure and ground state.", "The crystal's structure is within 0.1 Å of space group P-31c.", "In our tests on five chlorides and bromides, the gap in r²SCAN with a U was up to 1.5 eV too narrow. We have tested no fluoride, whose gap may be several eV too narrow.", "r²SCAN+U can choose the wrong magnetic order, or give one to a crystal that really has none.", "With a U, an order of the d orbitals can distort a crystal far more than it really does."], "caution": "Some of these results are doubtful; see the notes after them.", "structure": {"cell": {"a": 5.33, "b": 9.277, "c": 11.127, "beta": 90.07}, "sites": [["Ba", "4a", 0, 0, 0], ["Mg", "4e", 0, 0.3344, 0.25], ["Co", "4e", 0, 0.667, 0.25], ["F", "8f", 0.1167, 0.4964, 0.3524], ["F", "8f", 0.1815, 0.1906, 0.3508], ["F", "8f", 0.1936, 0.1864, 0.8503]], "relaxed_in": "r²SCAN+U (U = 2.3 eV on Co)", "starting_structure": "a calculated one from the Alexandria database"}, "values": {"sites": {"Ba": {"Vzz_1e21_V_per_m2": -6.95, "asymmetry": 0.02, "isotope": "137Ba", "quadrupole_coupling_size_MHz": 39.7, "highest_NQR_line_MHz": 19.8}, "Mg": {"Vzz_1e21_V_per_m2": -0.093, "asymmetry": 0.83, "isotope": "25Mg", "quadrupole_coupling_size_MHz": 0.449, "highest_NQR_line_MHz": 0.122}, "Co": {"Vzz_1e21_V_per_m2": 9.26, "asymmetry": 0.01, "Vzz_axis": "at 47° to its shortest bond (to F)", "isotope": "59Co", "quadrupole_coupling_size_MHz": 94.1, "highest_NQR_line_MHz": 20.2}, "F1": {"Vzz_1e21_V_per_m2": 3.68, "asymmetry": 0.88}, "F2": {"Vzz_1e21_V_per_m2": 3.53, "asymmetry": 0.88}, "F3": {"Vzz_1e21_V_per_m2": 3.44, "asymmetry": 0.91}}}, "ground_state": {"method": "r²SCAN+U", "program": "dft", "energy_above_hull_meV_per_atom": 30, "magnetic_order": "ferromagnetic", "kind_of_order_is_decided_in_this_method": false}, "notes_on_the_results": {"notes": ["By Löwdin's projections, Co's d orbitals hold 7.19 electrons, and dxy + dx²−y² − (dxz + dyz)/2 − dz² is +0.35, with z along the axis of Vzz. These counts move charge from anions to cations, so they compare only between sites with like neighbours, and to about 0.03 electron. A positive imbalance makes Vzz more positive, but uneven p orbitals, which aren't counted, often outweigh it.", "Where the asymmetry is near 1, Vzz's sign and axis say little.", "The remaining notes are on the crystal's structure and ground state.", "The crystal's relaxation began in space group P-31c with 18 atoms in the primitive cell, and didn't keep that symmetry.", "The magnetic order is undecided, since the lowest states are too close to rank with confidence.", "The electrons with a U may settle in several states, and this is the lowest that a search found in this cell."]}, "run_times": {"this_property": ["r²SCAN+U single point with electric field gradients (18 atoms, 147 k-points, spin-polarised): 30 s on 16 vCPUs (AMD EPYC).", "r²SCAN+U single point (18 atoms, 147 k-points, spin-polarised): 39 s on 16 vCPUs (AMD EPYC).", "Together these used 18 vCPU-minutes."]}}